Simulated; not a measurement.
{"formula": "As2TeSe2", "space_group": "C2/m", "property": "point defect", "of": {"defect": "interstitial Se"}, "method": {"name": "r²SCAN+rVV10 supercell at one k-point, searched from several starting structures in PBEsol, corrected for its size, and set against HSE06's band edges", "program": "VASP 6.6.1, with our DFT code for the band edges and the permittivity, and pydefect 0.10.1 for the correction", "known_error": "This sort of defect wasn't checked systematically, but donors' levels deeper than 0.1 eV were 0.4 eV from measured ones on average, and anion vacancies' 0.6 eV; formation energies were 0.5 eV off for Schottky and Frenkel pairs, nearly all in halides, and a like calculation of neutral oxygen vacancies was 0.8 eV off."}, "notes": ["Charges from +2 to −2 were calculated, in a supercell of 50 atoms whose images lie 9.5 Å apart. There, at one mean-value k-point, away from Γ, VASP relaxed 16 defect structures with PBEsol, and then, with r²SCAN+rVV10, the best at each charge that the defect held. A relaxation stops, often at its first step in the second functional, once it is predicted to gain under 4 meV more in the first or 8 meV in the second, and that gain is counted. One that runs out of steps may have up to 50 meV left. The size correction (after Kumagai and Oba) uses a static permittivity of 16 to 173 by axis.", "Only its likeliest places were calculated, so a lower one may have been missed. Only the nearest neighbours are listed, so longer bonds may be left out.", "The remaining notes are on the crystal's structure and ground state.", "Without spin–orbit coupling, a narrow gap in r²SCAN+rVV10 of a compound of Sb, Te, Hg or Tl can be too wide as well as too narrow."], "caution": "Some of these results are doubtful; see the notes after them.", "values": {"stable_charges": null, "transition_levels": null, "formation_energy_with_fermi_level_at_valence_band_top_eV": null, "formation_energy_with_fermi_level_in_mid_gap_eV": null}, "structure": {"cell": {"a": 14.327, "b": 3.842, "c": 9.507, "beta": 94.86}, "sites": [["As", "4i", 0.1178, 0, 0.4333], ["As", "4i", 0.2952, 0, 0.8632], ["Te", "4i", 0.4738, 0, 0.7213], ["Se", "4i", 0.1373, 0, 0.9653], ["Se", "4i", 0.2662, 0, 0.3298]], "relaxed_in": "r²SCAN+rVV10", "starting_structure": "a calculated one, made by putting other elements into a structure from the Materials Project or the Crystallography Open Database and relaxing it with the learned potential PET-OMat"}, "ground_state": {"method": "r²SCAN+rVV10", "program": "our DFT code", "energy_above_hull_meV_per_atom": 2, "magnetic_order": "none"}, "notes_on_the_results": {"notes": ["The perfect crystal gains by a distortion that a defect or a carrier set off in another calculation, so it is probably unstable at 0 K, and these numbers are for the undistorted form.", "The band edges are HSE06's, by our DFT code, 1.0 eV apart. Aligned by the mean electrostatic potential, HSE06's valence-band top lies 0.13 eV below r²SCAN+rVV10's, and its conduction-band bottom 0.15 eV above r²SCAN+rVV10's, whose gap is 0.71 eV with the supercell's settings. These values leave out spin–orbit coupling, which narrows the ground state's gap by 0.06 eV. Unless it is said below, a deep level stays put while those edges move, so its depth changes by that edge's shift.", "The defect's levels aren't settled, since at a charge of −2 the whole cell rearranged. Started from the same rearrangement, the perfect supercell gains nothing that matters in PBEsol, so the rearrangement is the defect's own, and reaches too far for this cell.", "The study goes on without counting those runs of the defect, so none of the numbers below is settled. That leaves no calculated state at a charge of −2, though one there may be stable. It may lie far lower, so any formation energy below may be far too high, and any charge beyond those that were calculated is a guess. The states that are counted give no level in the gap.", "At a charge of 0, it has 1 Te at 2.47 Å and 1 As at 2.56 Å, and one Te atom has moved 1.2 Å away from it.", "Formation energy, not settled: 1.09 eV with the Fermi level in mid-gap (1.09 eV at the valence-band top and 1.09 eV at the conduction-band bottom), under the conditions of growth that favour the defect most, with a chemical potential, counted from the element at 0 K, of −0.22 eV for Se, in equilibrium with elemental Te, solid As₂Se₃ from the Materials Project and solid As₂Te₃ from the Materials Project. Under the conditions that favour it least, it costs 0.01 eV more. These energies put the crystal 2 meV per atom above its competing phases of other formulas, which is within the functional's error, so it is taken as level with them, which narrows the chemical potentials' range or fixes them.", "At a charge of −2 at least one starting structure didn't settle, or rearranged the whole cell, and is left out."]}, "run_times": {"this_property": ["Our DFT code, r²SCAN single point, 2 runs (10 atoms): 8 s (40 k-points) and 13 s (144 k-points) on 4 vCPUs (AMD EPYC).", "Our DFT code, r²SCAN single point with band energies (10 atoms, 108 k-points, bands at 158 k-points): 12 s on 16 vCPUs (AMD EPYC).", "Our DFT code, r²SCAN single point with band energies, 4 runs (10 atoms): from 11 s (108 k-points, bands at 11 k-points) to 17 s (80 k-points, bands at 4 k-points) on 4 vCPUs (AMD EPYC), summing to 56 s.", "Our DFT code, HSE06 single point with band energies (10 atoms, 60 k-points, bands at 8 k-points): 3.5 min on 16 vCPUs (AMD EPYC).", "Our DFT code, r²SCAN DFPT Γ-point phonons, permittivity and Born charges with their ground state (10 atoms, 108 k-points, further k-points of its own for the field's response): 2.0 min on 16 vCPUs (AMD EPYC).", "Our DFT code, r²SCAN DFPT Γ-point phonons with their ground state (10 atoms, 432 k-points): 2.4 min on 16 vCPUs (AMD EPYC).", "pydefect, finite-size charge corrections, 13 runs: 2 to 4 s each on 4 vCPUs (Intel Xeon), summing to 42 s.", "Its runs, timed or not, include those on the perfect crystal, and any on an element, but not those behind its hull of competing phases."]}}